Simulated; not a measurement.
{"formula": "LiNbO3", "space_group": "R3c", "property": "a dopant's or impurity's charge states, levels and formation energy", "of": {"defect": "Hf on Li's site"}, "series": ["Guests on Li's site in LiNbO3 (R3c)", "Hf on Li's site in different crystals"], "results": {"r²SCAN": {"method": {"name": "r²SCAN supercell at one k-point, searched from several starting structures in PBEsol, corrected for its size, and set against HSE06's band edges, with the energies of the states that are stable or nearly so from a larger supercell of 190 atoms", "program": "VASP 6.6.1 for the supercells and the alignment of the band edges, and our DFT code for the host's permittivities, gap in HSE06 and competing phases, with our own scripts for the search, the relaxations and the size correction", "known_error": "As it's run here, against 33 measured levels of 4d and 5d metals on a site (21 in Si or Ge), this method was 0.18 eV off on average, or 14% of the gap (35% at worst), and mostly too high, where guessing mid-gap is 26% off. Any that it didn't find in the gap (5) count as at its edge. That passed our mark. The tests of the method as it's run here weren't blind: the calculation, and our rules for which values count, were refined after results on those cases had been seen, though nothing was fitted to them. Formation energies were checked only for 8 interstitial 3d metals in Si, and were 0.43 eV (16%) from measured ones on average, and mostly too low.", "formation_energies": "They are VASP's, all raised by 0.11 eV, which is our DFT code's difference from it on single points at a charge of +3, each with its own elements. That is because VASP's PAW files here are lighter."}, "values": {"host_band_gap_in_HSE06_eV": 5.03, "stable_charges": [3, 2], "further_charges_may_be_stable": true, "transition_levels": [{"charges": "+3/+2", "above_valence_band_eV": null, "below_conduction_band_eV": null}], "formation_energy_with_fermi_level_at_valence_band_top_eV": {"+3": -10.93, "+2": null}, "formation_energy_with_fermi_level_in_mid_gap_eV": -3.39, "growth_for_these_energies": {"favours_the_defect": "most", "chemical_potentials_from_elements_at_0_K_eV": {"Hf": -4.3, "Li": -2.02}, "in_equilibrium_with": ["solid LiNbO₂ from the Materials Project", "solid LiNb₃O₈ from the Materials Project", "solid HfO₂ from the Materials Project"]}, "unpaired_electrons": {"+3": 0, "+2": 1}}, "bader_charges": {"method": "Bader's partition of r²SCAN's density in our DFT code, on VASP's structures and spins, in units of e. They are usually much smaller than formal charges.", "by_the_cell's_charge": {"+3": {"guest": 2.71, "atom_that_it_replaces": 0.91, "nearest_neighbours": [{"element": "O", "count": 6, "mean_charge": -1.31, "in_the_perfect_crystal": -1.26}]}}}, "second_code": {"method": "Our DFT code repeated the stable states in r²SCAN as single points on VASP's structures and spins, with its own PAW files and its own energies of the elements. It then searched each for a lower electronic state, with the spin free and the atoms held. The structures, the band edges, any change in a larger supercell and any hydrogen-like estimate are taken from the first calculation, so those aren't checked. For a localised carrier only the closed shell at its structure was repeated, since its energy is taken from that.", "formation_energy_from_the_elements_in_mid_gap": {"VASP_eV": -5.78, "dft_eV": -5.67, "difference_as_percent": 1.8}, "search_by_charge": {"+3": "It found no state more than 0.05 eV lower."}}}, "HSE06": {"method": {"name": "HSE06 supercell at one k-point, with the atoms relaxed from where r²SCAN left them after a search in PBEsol, and corrected for its size, with r²SCAN's changes of energy in a larger supercell of 190 atoms", "program": "Our DFT code, after the semilocal runs in VASP 6.6.1, with our own scripts for the search, the relaxations and the size correction", "known_error": "As it's run here, against 33 measured levels of 4d and 5d metals on a site (21 in Si or Ge), this method was 0.12 eV off on average, or 10% of the gap (32% at worst), and mostly too high, where guessing mid-gap is 26% off. Any that it didn't find in the gap (6) count as at its edge. That passed our mark. The tests of the method as it's run here weren't blind: the calculation, and our rules for which values count, were refined after results on those cases had been seen, though nothing was fitted to them."}, "values": {"host_band_gap_eV": 5.13, "stable_charges": null, "transition_levels": [{"charges": "+3/+2", "above_valence_band_eV": 4.32, "below_conduction_band_eV": 0.81}, {"charges": "+2/+1", "above_valence_band_eV": null, "below_conduction_band_eV": null}, {"charges": "+1/0", "above_valence_band_eV": null, "below_conduction_band_eV": null}]}}, "DD-RSH-CAM": {"method": {"name": "DD-RSH-CAM supercell at one k-point, with the atoms relaxed from where r²SCAN left them after a search in PBEsol, and corrected for its size, with r²SCAN's changes of energy in a larger supercell of 190 atoms", "program": "Our DFT code, after the semilocal runs in VASP 6.6.1, with our own scripts for the search, the relaxations and the size correction", "known_error": "As it's run here, against 31 measured levels of 4d and 5d metals on a site (21 in Si or Ge), this method was 0.17 eV off on average, or 13% of the gap (32% at worst), and mostly too high, where guessing mid-gap is 25% off. Any that it didn't find in the gap (6) count as at its edge. That passed our mark. It gave no value for 2 more. The tests of the method as it's run here weren't blind: the calculation, and our rules for which values count, were refined after results on those cases had been seen, though nothing was fitted to them."}, "values": {"host_band_gap_eV": 6.19, "stable_charges": null, "transition_levels": [{"charges": "+3/+2", "above_valence_band_eV": 4.98, "below_conduction_band_eV": 1.21}, {"charges": "+2/+1", "above_valence_band_eV": null, "below_conduction_band_eV": null}, {"charges": "+1/0", "above_valence_band_eV": null, "below_conduction_band_eV": null}], "capture_of_a_carrier": {"charge_before": 2, "captures": "hole", "zero_phonon_line_eV": 4.98, "relaxation_energy_eV": 0.76, "mean_phonon_energy_meV": 96, "huang_rhys_factor": 7.9, "classical_barrier_to_nonradiative_capture_eV": 5.83, "emission_peak_if_radiative_eV": 4.22, "emission_width_at_300_K_eV": 0.65}}}}, "formation_energy_from_the_elements_in_mid_gap": {"about": "The guest comes from its element at 0 K, and any atom that it replaces returns to its own, so no compound limits their chemical potentials. The Fermi level is in the middle of HSE06's gap, and each method has its own lowest charge there. The elements have r²SCAN's structures and magnetic orders in each method, but for weak moments and moves worth under 0.05 eV, and any change that r²SCAN found in a larger supercell is added in each. Unless it's noted otherwise, the r²SCAN and rev-vdW-DF2 values are VASP's, shifted by our DFT code's difference from it on single points in r²SCAN. The HSE06 value comes from the same code and supercells as its levels, with no dispersion forces. The rev-vdW-DF2 value comes from single points in VASP on r²SCAN's structures and spins, at each charge within 0.5 eV of the lowest in r²SCAN. HSE06's and rev-vdW-DF2's formation energies haven't been checked against measurements. HSE06's value rests on elemental Hf, and a hybrid is poorly suited to a metal with partly filled d bands.", "r²SCAN": {"program": "VASP, shifted towards our DFT code", "charge": 3, "energy_eV": -5.67}, "HSE06": {"program": "our DFT code", "charge": 3, "energy_eV": -5.62, "by_charge_with_fermi_level_at_valence_band_top_eV": {"+3": -13.31, "+2": -8.99}}, "rev-vdW-DF2": {"program": "VASP, shifted towards our DFT code", "charge": 3, "energy_eV": -5.07}, "agreement": {"on_the_sign": "they agree", "spread_eV": 0.6, "spread_as_percent_of_the_mean_size": 11}}, "explaining_quantities": {"about": "These are for the first supercell, and the charges that came out stable, except those whose energy is only an estimate. Each functional relaxes from the last one's structure, and stops once it's predicted to gain under 8 meV more (16 in r²SCAN, after its first step), so distances may be a few hundredths of an Å off its own minimum, or still the last one's. One k-point can split bonds that should be equal, by as much as 6% for a soft centre in a narrow gap, and so a splitting of that size doesn't show a real distortion. A guest's move off its site may be false too. Orbitals are Kohn–Sham ones at the supercell's one k-point, which misses the band edges, and count from that functional's own valence-band top with no correction for the cell's charge, so they aren't transition levels. The nearest atoms needn't all be bonded.", "host_band_edges_on_r²SCAN's_structure_with_the_mean_potentials_aligned": {"r²SCAN": {"valence_band_top_eV": 0.0, "conduction_band_bottom_eV": 3.94}, "HSE06": {"valence_band_top_eV": -0.71, "conduction_band_bottom_eV": 4.32}}, "host_static_permittivity_in_r²SCAN_principal_values": [24.3, 39.6, 39.6], "r²SCAN": {"moments_and_shares": "within VASP's atomic spheres", "nearest_atoms_of_the_replaced_atom_Å": {"O": [2.03, 2.03, 2.03, 2.23, 2.23, 2.23]}, "by_charge": {"+3": {"nearest_atoms_Å": {"O": [2.02, 2.02, 2.02, 2.14, 2.14, 2.15]}, "guest_off_its_site_Å": 0.05, "largest_move_of_a_host_atom_Å": 0.17, "the_cell's_moment_μB": 0, "highest_filled_orbital": {"eV": -0.09, "percent_on_the_guest": 0}, "lowest_empty_orbital": {"eV": 3.69, "percent_on_the_guest": 0}}, "+2": {"is_settled": false, "nearest_atoms_Å": {"O": [2.0, 2.02, 2.03, 2.12, 2.12, 2.15]}, "guest_off_its_site_Å": 0.03, "largest_move_of_a_host_atom_Å": 0.2, "percent_of_the_trapped_carrier_on_the_guest": 0}}}, "HSE06": {"moments_and_shares": "Hirshfeld's and Voronoi's, in our DFT code", "nearest_atoms_of_the_replaced_atom_Å": {"O": [2.06, 2.06, 2.06, 2.24, 2.25, 2.25]}, "by_charge": {"+3": {"is_settled": false, "nearest_atoms_Å": {"O": [2.04, 2.04, 2.05, 2.15, 2.15, 2.16]}, "guest_off_its_site_Å": 0.03, "largest_move_of_a_host_atom_Å": 0.16, "the_cell's_moment_μB": 0, "highest_filled_orbital": {"eV": -0.08, "percent_on_the_guest": 0}, "lowest_empty_orbital": {"eV": 4.98, "percent_on_the_guest": 0}}, "+2": {"is_settled": false, "nearest_atoms_Å": {"O": [2.02, 2.04, 2.04, 2.11, 2.12, 2.16]}, "guest_off_its_site_Å": 0.02, "largest_move_of_a_host_atom_Å": 0.21, "the_cell's_moment_μB": 1, "moment_on_the_guest_μB": 0.0, "highest_filled_orbital": {"eV": 3.91, "percent_on_the_guest": 0}, "lowest_empty_orbital": {"eV": 5.07, "percent_on_the_guest": 1}}}}, "DD-RSH-CAM": {"moments_and_shares": "Hirshfeld's and Voronoi's, in our DFT code", "nearest_atoms_of_the_replaced_atom_Å": {"O": [2.08, 2.08, 2.08, 2.25, 2.26, 2.26]}, "by_charge": {"+3": {"is_settled": false, "nearest_atoms_Å": {"O": [2.03, 2.04, 2.04, 2.13, 2.14, 2.14]}, "guest_off_its_site_Å": 0.03, "largest_move_of_a_host_atom_Å": 0.16, "the_cell's_moment_μB": 0, "highest_filled_orbital": {"eV": -0.07, "percent_on_the_guest": 0}, "lowest_empty_orbital": {"eV": 6.04, "percent_on_the_guest": 0}}, "+2": {"is_settled": false, "nearest_atoms_Å": {"O": [2.02, 2.04, 2.05, 2.1, 2.11, 2.15]}, "guest_off_its_site_Å": 0.02, "largest_move_of_a_host_atom_Å": 0.21, "the_cell's_moment_μB": 1, "moment_on_the_guest_μB": 0.0, "highest_filled_orbital": {"eV": 3.94, "percent_on_the_guest": 0}, "lowest_empty_orbital": {"eV": 6.16, "percent_on_the_guest": 1}}}}}, "structure": {"host": {"relaxed_in": "r²SCAN", "relaxed_by": "our DFT code", "cell": {"a": 5.138, "c": 13.884}, "sites": [["Li", "6a", 0, 0, 0], ["Nb", "6a", 0, 0, 0.2181], ["O", "18b", 0.0448, 0.3435, 0.2812]], "starting_structure": "a measured one from the Crystallography Open Database"}, "defect_in_r²SCAN": {"supercell_vectors_Å": [[-5.138, -8.899, 0.0], [-10.275, 0.0, 0.0], [-5.138, -2.966, -9.256]], "the_16_nearest_atoms_from_the_guest_by_charge_Å": {"+3": [["O", 1.88, 0.05, -0.72], ["O", -0.99, 1.61, -0.72], ["O", -0.91, -1.66, -0.72], ["O", 0.9, 1.22, 1.51], ["O", 0.6, -1.4, 1.51], ["O", -1.52, 0.17, 1.51], ["Nb", 0.0, 0.0, 3.13], ["Nb", -0.05, -3.12, 0.73], ["Nb", -2.68, 1.6, 0.73], ["Nb", 2.73, 1.53, 0.73], ["O", 1.56, -2.82, -0.68], ["O", 1.65, 2.77, -0.67], ["O", -3.24, 0.05, -0.68], ["O", 0.66, 1.53, -2.98], ["O", 0.99, -1.35, -2.98], ["O", -1.67, -0.2, -2.99]], "+2, not settled": [["O", 1.85, 0.08, -0.76], ["O", -0.93, -1.63, -0.75], ["O", -0.99, 1.6, -0.75], ["O", 0.58, -1.37, 1.51], ["O", 0.89, 1.24, 1.48], ["O", -1.55, 0.19, 1.48], ["Nb", 0.0, 0.0, 3.08], ["Nb", -0.05, -3.14, 0.65], ["Nb", 2.74, 1.53, 0.68], ["Nb", -2.69, 1.62, 0.7], ["O", 1.54, -2.76, -0.69], ["O", 1.63, 2.8, -0.69], ["O", -3.25, 0.06, -0.71], ["O", 0.97, -1.33, -3.02], ["O", 0.66, 1.55, -3.01], ["O", -1.68, -0.18, -3.02]]}}}, "notes": {"on all the methods": ["Charges from +3 to +1 were calculated, in a supercell of 80 atoms whose images lie 10.3 Å apart. There, at one mean-value k-point, away from Γ, VASP relaxed 28 defect structures with PBEsol, and then, with r²SCAN, the best at each charge that the defect held. A relaxation stops, often at its first step in the second functional, once it is predicted to gain under 4 meV more in the first or 8 meV in the second (16 after its first step), and that gain is counted. One that runs out of steps may have up to 50 meV left. The size correction (after Kumagai and Oba) uses a static permittivity of 24 to 40 by axis. Of the structures in PBEsol, 16 began from random distortions, at charges of +3 and +2. Where PBEsol left other forms near the best there, the lowest few were relaxed in r²SCAN too. That stage found no clearly lower state that is counted.", "Only the nearest neighbours are listed, so longer bonds may be left out.", "Every value leaves out spin–orbit coupling, which in r²SCAN narrows the host's gap by 0.04 eV (1%). It is strong in the 5d shell of Hf, so any level or spin that involves that shell is less sure.", "The host was relaxed with its symmetry kept. On a coarser k-mesh that both codes took, VASP's gap with the supercell's PAW files differs from our DFT code's in HSE06 by −0.108 eV (−2.2%), and in DD-RSH-CAM by −0.125 eV (−2.1%). The conduction-band bottom is set by our DFT code's gap, so depths below it from VASP's cells would change by as much against VASP's own.", "DD-RSH-CAM's share of exact exchange comes from the electronic permittivity in r²SCAN, and wasn't made self-consistent. Fitted to the screening in the random-phase approximation on r²SCAN's bands, its inverse range is 1.40 Å⁻¹.", "The search can still miss a lower structure. In 91 settled defects of a random sample, twelve further random starting structures at each charge that they held lowered the least energy at some Fermi level by over 0.1 eV in 11, in r²SCAN's first supercell. The median of those falls was 0.4 eV (17% of the gap), and the largest 1.9 eV. Counting unstable charges too, 27 of 424 states fell by over 0.1 eV. This record's values include no such further random structures.", "To scale any error here, 0.1 eV is 2% of this crystal's gap in HSE06. The tests and other runs of ours that the methods' notes cite mostly used earlier builds of the programs."], "on r²SCAN": ["Aligned by the mean electrostatic potential, HSE06's valence-band top lies 0.71 eV below r²SCAN's, and its conduction-band bottom 0.38 eV above r²SCAN's, whose gap is 3.94 eV with the supercell's settings. Unless it is said below, a deep level stays put while those edges move, so its depth changes by that edge's shift.", "With r²SCAN, VASP also relaxed the states that are stable or nearly so in a larger supercell, of 190 atoms whose images lie 13.7 Å apart, and corrected them likewise. That changed their energies by +0.08 eV at +3, +0.15 eV at +2 and +0.07 eV at +2 with the electron trapped. The results include those changes, while the structures are the first cell's. Any other charge takes the change of the nearest one that was repeated without a trapped carrier. Counting from the valence-band top, the first cell alone gave (+3/+2) at 4.23 eV; (+2/+1) not settled; (+1/0) not settled. Not all of that is settled.", "It isn't known whether the defect can turn negative.", "At a charge of +3, it has 6 O at 2.02 to 2.15 Å, where Li had 6 O at 2.05 to 2.24 Å. At a charge of +2 the defect has the localised electron. 35% of its orbital is on one Nb, with 45% in all on four more Nb, up to 5.4 Å away. The first Nb's 6 bonds to O, of 1.93 to 2.09 Å, change by between −0.04 and +0.07 Å.", "The following capture's numbers are only for information, and aren't settled, since the energy of one of its two charges isn't. At a charge of +2 the defect can capture a hole from the valence-band top, which frees 4.22 eV. The atoms then move, by 1.4 amu^½ Å in mass-weighted distance, and give 0.70 eV to phonons, so the emission peaks at 3.52 eV. That relaxation includes its change of +0.11 eV from the first supercell to the larger one in r²SCAN. Of the first supercell's 0.59 eV, 0.39 eV is the correction for the cell's size, mostly for the ions' polarisation beyond it. The motion and its forces are only those within the cell. By the forces that set off that motion, the phonons' mean energy is 75 meV, and so the Huang–Rhys factor is 9.3. That makes the band 0.54 eV wide at half its height in the cold, and 0.57 eV at 300 K. The two states' parabolas cross 4.4 eV up, which is the classical barrier to capture without light. Any error in HSE06's gap passes into these energies.", "Where Hf has a partly filled d or f shell, its levels are less sure, since r²SCAN misplaces such a shell.", "At a charge of +2 the electron is loosely trapped. In our tests such ones came out up to 1.1 eV deeper than in HSE06, so that charge's energy and levels aren't settled. Whether a charge more negative than +2 is stable isn't known, since that turns on an energy that this method can't give.", "These numbers aren't settled, and are only for information. With the Fermi level at the valence-band top, the formation energy came out at −6.71 eV at a charge of +2, −1.73 eV or less at +1 and 3.28 eV or less at 0. A bound isn't a run's energy, but that of the next charge with a weakly bound carrier added. A localised carrier's energy is from an orbital of the distorted cell without it, and moves with its band edge from r²SCAN to HSE06. Counted from the valence-band top, the runs put the level (+3/+2) at 4.22 eV.", "O₂ is taken as no richer than at 1000 K and 1 bar, and all else is at 0 K. With the Fermi level less than 3.64 eV above the valence-band top its energy is below zero, so it would form until it had pushed the Fermi level back.", "In such a compound of Nb, HSE06's gap may be too wide as well as too narrow, and the levels' depths err with it. The edges' error also passes into the formation energies of charged states, and of those with a shallow or localised carrier.", "The chemical potentials rest on energies at 0 K in r²SCAN, by our DFT code, of the elements, the host and any competing phases, each relaxed within its symmetry and searched for lower magnetic states in small cells. Those phases were picked from lists of known and predicted crystals by earlier calculations and learned potentials' estimates, so one may have been missed. Unmeasured cells that seem to be only the host with a little of the guest weren't counted."], "on HSE06": ["Our DFT code then relaxed the perfect cell and three of the defect's structures in HSE06, on the same lattice. The perfect cell's atoms moved by up to 0.06 Å, which gained 0.96 eV, and the defect's structures were given the same moves beforehand. The valence-band top and the gap of 5.13 eV are HSE06's by our DFT code for the crystal's own cell, whose atoms were relaxed likewise, but on a k-mesh and with its symmetry kept. That widened the gap by 0.10 eV.", "At each structure's end our DFT code searched for a lower electronic state, with the net spin free. The atoms were held in that search, so it can miss a state that is lower only once they have moved. For the states that count it found none more than 0.03 eV lower.", "With r²SCAN, VASP also relaxed the states that are stable or nearly so in a larger supercell, of 190 atoms whose images lie 13.7 Å apart, and corrected them likewise. That changed their energies by +0.08 eV at +3 and +0.07 eV at +2. HSE06 wasn't run in that cell, and its energies at those charges are given the same changes. Any other charge takes the change of the nearest one that was repeated without a trapped carrier. Where its own electron is spread and not trapped, that state takes the change of the one without it.", "It isn't known whether the defect can turn negative.", "Counting from the valence-band top, the study from r²SCAN's energies, in HSE06's gap of 5.03 eV on r²SCAN's structure, has (+3/+2) at 4.22 eV; (+2/+1) not settled; (+1/0) not settled. That study's energy at a charge of +2 isn't plain r²SCAN's, whose self-interaction tends to spread a carrier. The trapped electron's energy is taken from its orbital, as calculated in the same structure without that carrier. Not all of that study's levels are settled.", "At a charge of +3, it has 6 O at 2.04 to 2.16 Å, where Li had 6 O at 2.09 to 2.26 Å. At a charge of +2, with one unpaired electron and 54% of the atoms' spin on one Nb, it has 6 O at 2.02 to 2.16 Å, where Li had 6 O at 2.09 to 2.26 Å.", "The defect's own relaxation in HSE06 gained 0.05 eV at +3 and 0.11 eV at +2. With self-interaction taken out, the study in r²SCAN traps an electron 0.81 eV from the conduction-band bottom, at a charge of +2. Methods can differ by half an eV or more on such a carrier, even on one structure.", "Of that relaxation, 0.16 eV is the correction for the cell's size, mostly for the ions' polarisation beyond it. The motion and its forces are only those within the cell. By the forces that set off that motion, the phonons' mean energy is 88 meV, and so the Huang–Rhys factor is 6.6. That makes the band 0.53 eV wide at half its height in the cold, and 0.55 eV at 300 K. The two states' parabolas cross 6.1 eV up, which is the classical barrier to capture without light. Any error in HSE06's gap passes into these energies. Stiff modes rule the phonons' mean energy, so the Huang–Rhys factor is a lower bound. This isn't the light of a transition within Hf's own d or f shells, which wasn't calculated. This hybrid's light, as it's calculated here, wasn't checked against measurement.", "Where Hf has a partly filled d or f shell, its levels are less sure, since its starting structures and spins come from semilocal functionals, and a hybrid too can misplace such a shell.", "In such a compound of Nb, HSE06's gap may be too wide as well as too narrow, and the levels' depths err with it."], "on DD-RSH-CAM": ["Our DFT code then relaxed the perfect cell and three of the defect's structures in DD-RSH-CAM, on the same lattice. The perfect cell's atoms moved by up to 0.08 Å, which gained 1.75 eV, and the defect's structures were given the same moves beforehand. The valence-band top and the gap of 6.19 eV are DD-RSH-CAM's by our DFT code for the crystal's own cell, whose atoms were relaxed likewise, but on a k-mesh and with its symmetry kept. That widened the gap by 0.16 eV. DD-RSH-CAM's share of exact exchange falls from 100% at short range to 20% at long range, which is the inverse of the crystal's electronic permittivity, and is half way between at 0.3 Å. Where a band edge is made of d levels whose shell isn't full, DD-RSH-CAM's gap can be far too wide: by 1 to 3 eV in the monoxides from MnO to NiO (Liu et al., 2020, J. Phys.: Condens. Matter 32, 015502). In our tests it is 0.7 eV too wide in TiO₂, whose shell is empty, and in LiCoO₂, whose cobalt has no moment, it is 6.5 eV where HSE06 gives 4.2.", "At each structure's end our DFT code searched for a lower electronic state, with the net spin free. The atoms were held in that search, so it can miss a state that is lower only once they have moved. For the states that count it found none more than 0.03 eV lower.", "With r²SCAN, VASP also relaxed the states that are stable or nearly so in a larger supercell, of 190 atoms whose images lie 13.7 Å apart, and corrected them likewise. That changed their energies by +0.08 eV at +3 and +0.07 eV at +2. DD-RSH-CAM wasn't run in that cell, and its energies at those charges are given the same changes. Any other charge takes the change of the nearest one that was repeated without a trapped carrier. Where its own electron is spread and not trapped, that state takes the change of the one without it.", "As the Fermi level rises through the gap, the defect's charge seems to go from +3 to +2, then +1, then 0. (+3/+2) lies 4.98 eV above the valence-band top and 1.21 eV below the conduction-band bottom. (+2/+1) isn't settled: at a charge of +1, a further electron may well be held like the one before it, but this method can't show by how much. (+1/0) isn't settled: at a charge of +1, a further electron may well be held like the one before it, but this method can't show by how much. It isn't known whether the defect can turn negative.", "Counting from the valence-band top, the study from r²SCAN's energies, in HSE06's gap of 5.0 eV, has (+3/+2) at 4.22 eV; (+2/+1) not settled; (+1/0) not settled. That puts (+3/+2) 0.81 eV below HSE06's conduction-band bottom. That study's energy at a charge of +2 isn't plain r²SCAN's, whose self-interaction tends to spread a carrier. The trapped electron's energy is taken from its orbital, as calculated in the same structure without that carrier. Not all of that study's levels are settled.", "At a charge of +3, it has 6 O at 2.03 to 2.14 Å, where Li had 6 O at 2.10 to 2.27 Å. At a charge of +2, with one unpaired electron and 67% of the atoms' spin on one Nb, it has 6 O at 2.02 to 2.15 Å, where Li had 6 O at 2.10 to 2.27 Å.", "The defect's own relaxation in DD-RSH-CAM gained 0.12 eV at +3 and 0.30 eV at +2. With self-interaction taken out, the study in r²SCAN traps an electron 0.81 eV from the conduction-band bottom, at a charge of +2. Methods can differ by half an eV or more on such a carrier, even on one structure.", "At a charge of +2 the defect can capture a hole from the valence-band top, which frees 4.98 eV. The atoms then move, by 1.5 amu^½ Å in mass-weighted distance, and give 0.76 eV to phonons, so the emission peaks at 4.22 eV. Of that relaxation, 0.18 eV is the correction for the cell's size, mostly for the ions' polarisation beyond it. The motion and its forces are only those within the cell. By the forces that set off that motion, the phonons' mean energy is 96 meV, and so the Huang–Rhys factor is 7.9. That makes the band 0.64 eV wide at half its height in the cold, and 0.65 eV at 300 K. The two states' parabolas cross 5.8 eV up, which is the classical barrier to capture without light. Any error in DD-RSH-CAM's gap passes into these energies. Stiff modes rule the phonons' mean energy, so the Huang–Rhys factor is a lower bound. This isn't the light of a transition within Hf's own d or f shells, which wasn't calculated. This hybrid's light, as it's calculated here, wasn't checked against measurement.", "Where Hf has a partly filled d or f shell, its levels are less sure, since its starting structures and spins come from semilocal functionals, and a hybrid too can misplace such a shell."]}, "run_times": ["HSE06 single point, with a search for lower states, in our DFT code, 2 runs (80 atoms): 130 to 359 s each on 8 vCPUs (AMD EPYC).", "HSE06 relaxation, with a search for lower states, in our DFT code, 4 runs (80 atoms): 281 to 1,323 s each on 8 vCPUs (AMD EPYC, Intel Xeon).", "HSE06 band edges of the host in our DFT code (10 atoms): 14 s on 16 vCPUs (AMD EPYC).", "HSE06 relaxation of the host's own cell in our DFT code (10 atoms): 31 s on 8 vCPUs (AMD EPYC).", "HSE06 band edges of the host in our DFT code (10 atoms): 104 s on 8 vCPUs (Intel Xeon).", "DD-RSH-CAM single point, with a search for lower states, in our DFT code, 2 runs (80 atoms): 210 to 384 s each on 8 vCPUs (AMD EPYC).", "DD-RSH-CAM relaxation, with a search for lower states, in our DFT code, 4 runs (80 atoms): 386 to 6,288 s each on 8 vCPUs (AMD EPYC, Intel Xeon).", "DD-RSH-CAM band edges of the host in our DFT code (10 atoms): 30 s on 16 vCPUs (AMD EPYC).", "DD-RSH-CAM relaxation of the host's own cell in our DFT code (10 atoms): 57 s on 8 vCPUs (AMD EPYC).", "DD-RSH-CAM band edges of the host in our DFT code (10 atoms): 84 s on 8 vCPUs (Intel Xeon).", "HSE06 single point of a reference in our DFT code, 2 runs (1 to 2 atoms): 10 to 61 s each on 8 vCPUs (AMD EPYC).", "r²SCAN single point, with a search for lower states, in our DFT code, 3 runs (80 atoms): 29 to 62 s each on 8 vCPUs (AMD EPYC).", "r²SCAN single point of a reference in our DFT code, 2 runs (1 to 2 atoms): 3 to 7 s each on 8 vCPUs (AMD EPYC)."]}